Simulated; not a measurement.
{"formula": "FrGaHP3O10", "space_group": "C2", "property": "spin–orbit splittings at the band edges", "method": {"name": "r²SCAN with spin–orbit coupling", "program": "dft", "known_error": "In our tests on 11 semiconductors with no atom heavier than tellurium, r²SCAN's split-off energies were typically 5% under the measured ones (in Carrier and Wei, arXiv:cond-mat/0403409), while its gaps are usually too narrow, and its spin splittings have had only one test against measurement (Sakano et al., arXiv:1205.3005)."}, "notes": ["The bands, and so the gap, were made self-consistent with spin–orbit coupling, with no atom moved.", "Coordinates of k are in the reciprocal axes of the conventional cell.", "The remaining notes are on the crystal's structure and ground state.", "Nearly all the compounds of Fr from which the hull is built are copies of like elements' compounds, so a missing competing phase is likelier than usual.", "The gap in r²SCAN is typically 20 to 30% too narrow, by our tests."], "structure": {"cell": {"a": 9.03, "b": 8.823, "c": 6.252, "beta": 111.48}, "sites": [["Fr", "2a", 0, 0, 0], ["Ga", "2b", 0, 0.6636, 0.5], ["H", "2b", 0, 0.2571, 0.5], ["P", "2a", 0, 0.5662, 0], ["P", "4c", 0.1817, 0.3839, 0.3916], ["O", "4c", 0.0511, 0.6577, 0.8371], ["O", "4c", 0.0579, 0.2599, 0.3562], ["O", "4c", 0.1435, 0.4574, 0.1362], ["O", "4c", 0.1501, 0.8286, 0.5381], ["O", "4c", 0.1664, 0.5112, 0.5451]], "relaxed_in": "r²SCAN", "starting_structure": "a guess, made by putting other elements into another crystal's structure, with its cell estimated from like compounds, by learned potentials and a fit to DFT's volumes"}, "values": {"r²SCAN_gap_without_the_coupling_eV": 5.59, "r²SCAN_gap_with_the_coupling_eV": 5.58, "valence_top_at": "near k = (0.02, 0.79, −0.1)", "conduction_bottom_at": "Γ", "valence_spin_splitting_meV": 14, "valence_spin_splitting_coefficient_α_eV_Å": 0.05, "conduction_spin_splitting_meV": 0, "conduction_spin_splitting_coefficient_α_eV_Å": "under 0.05"}, "ground_state": {"method": "r²SCAN", "program": "dft", "energy_above_hull_meV_per_atom": 0, "magnetic_order": "none"}, "notes_on_the_results": {"notes": ["Without the coupling, neither edge is a threefold level that lies clear of the other bands, so no split-off energy is given.", "Spins at the valence edge: the band's two branches lie 14 meV apart. The edge lies 0.183 Å⁻¹ from the zone-boundary point k = (0, 1, 0), where time reversal makes them meet, and 4.3 meV higher than the band there. Near that point they part by 2αk, with a linear coefficient α of 0.05 eV Å roughly along [1 0 −3], under 0.05 along [0 1 0], and next to nothing at right angles to both. The spins mix Rashba's pattern with a radial one. Their component along any one axis makes up at most 70% of their squared length, with each direction of k weighted by its splitting squared. Rashba's pattern makes up 40% of the spins' squared length, with the same weights.", "Spins at the conduction edge: the band's two branches lie within 1 meV of each other. Near Γ they have no splitting that is linear in k, or one with a coefficient under 0.05 eV Å. The fit gives about 0.009, which is too small to be resolved here."]}, "run_times": {"this_property": ["r²SCAN+SOC single point with band energies (16 atoms, 45 k-points, with a search for the band edges over many further k-points): 3.4 min on 16 vCPUs (AMD EPYC)."]}}